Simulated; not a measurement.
{"formula": "TlAg2IBr2", "space_group": "P2_1/m", "property": "electric field gradients and quadrupole couplings", "method": {"name": "r²SCAN+rVV10", "program": "dft", "known_error": "In our tests on 74 crystals, 83 quadrupole couplings of various elements lay typically 10% from the measured ones, and within 25% four times in five, though small ones can be far off."}, "notes": ["The gradients are for atoms at rest. Vzz is the tensor's principal value of largest size. A coupling is the size of eQVzz/h, for the isotope's tabulated quadrupole moment Q (Stone, IAEA, INDC(NDS)-0833, 2021). A site's number counts its element's sites in the structure's order.", "Spin–orbit coupling is left out, which can move the gradients at and beside Tl and I. In our tests it moved some heavy elements' by next to nothing, and Bi's in Bi₂Se₃ by over half.", "We haven't compared a gradient at Tl with measurement, so the known error doesn't cover it.", "The remaining notes are on the crystal's structure and ground state.", "r²SCAN+rVV10 puts Cu's and Ag's filled d levels too high, so such a compound's gap is typically 1 to 2 eV too narrow, and can close.", "With spin–orbit coupling a gap in r²SCAN+rVV10 is usually too narrow, so it needn't be nearer the real one than the gap without."], "caution": "The crystal's structure or ground state is in some doubt; see the notes after the results.", "values": {"sites": {"Tl": {"Vzz_1e21_V_per_m2": -4.32, "asymmetry": 0.43}, "Ag": {"Vzz_1e21_V_per_m2": 2.78, "asymmetry": 0.45}, "I": {"Vzz_1e21_V_per_m2": 29.8, "asymmetry": 0.28, "isotope": "127I", "quadrupole_coupling_size_MHz": 496, "highest_NQR_line_MHz": 147}, "Br1": {"Vzz_1e21_V_per_m2": 13.9, "asymmetry": 0.41, "Vzz_axis": "at 32° to its shortest bond (to Ag)", "isotope": "79Br", "quadrupole_coupling_size_MHz": 104, "highest_NQR_line_MHz": 53.4}, "Br2": {"Vzz_1e21_V_per_m2": 17.4, "asymmetry": 0.49, "Vzz_axis": "at 33° to its shortest bond (to Ag)", "isotope": "79Br", "quadrupole_coupling_size_MHz": 130, "highest_NQR_line_MHz": 67.6}}}, "structure": {"cell": {"a": 7.743, "b": 5.754, "c": 8.597, "beta": 108.25}, "sites": [["Tl", "2e", 0.1674, 0.25, 0.352], ["Ag", "4f", 0.3997, 0.4998, 0.8291], ["I", "2e", 0.7389, 0.25, 0.9349], ["Br", "2e", 0.0885, 0.25, 0.6922], ["Br", "2e", 0.6107, 0.25, 0.4383]], "relaxed_in": "r²SCAN+rVV10", "starting_structure": "a calculated one from the Alexandria database"}, "ground_state": {"method": "r²SCAN+rVV10", "program": "dft", "energy_above_hull_meV_per_atom": 27, "magnetic_order": "none"}, "notes_on_the_results": {"notes": ["By Löwdin's projections, Br1's p orbital along the axis of Vzz holds 1.77 electrons, and the two across it 1.84 each on average; Br2's p orbital along the axis of Vzz holds 1.77 electrons, and the two across it 1.85 each on average. These counts move charge from anions to cations, so they compare only between sites with like neighbours, and to about 0.03 electron. In our tests an imbalance of under 0.2 electron followed the gradient poorly.", "The remaining notes are on the crystal's structure and ground state.", "The crystal's relaxation moved far from the starting structure."]}, "run_times": {"this_property": ["r²SCAN+rVV10 single point with electric field gradients (12 atoms, 120 k-points): 22 s on 16 vCPUs (Intel Xeon).", "r²SCAN+rVV10 single point (12 atoms, 120 k-points): 20 s on 16 vCPUs (Intel Xeon).", "Together these used 11 vCPU-minutes."]}}